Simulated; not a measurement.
{"material": "Sr(111) on Mo-ended Mo₃Si(001) (A15 structure)", "family": "metal films on silicides and a germanide", "design": {"metal": "Sr(111)", "substrate": "Mo3Si(001):Mo"}, "interface": "Sr(111) on Mo-ended Mo₃Si(001) (A15 structure)", "metal_structure": "fcc", "model": "A clean film on a clean face, at 0 K. It is strained to a common cell with at least six of its atoms to a layer, and never to a smaller one or a multiple of that, even where the two lattices match, so it usually meets the face at many different sites. The work of adhesion is the work to part them, or twice the metal's surface energy if that is less. The contact angle follows from it by the Young–Dupré equation.", "method": "r²SCAN+rVV10 with PAW at 450 eV, in the DFT code. The learned potential PET-MAD searched for the face's reconstruction and the film's placing, and DFT relaxed the lowest that it found, with the ceramic's lower half held and the film's outer layers rigid. There is no dipole correction. Each material's crystal and surface energy, and an insulator's band edges, were calculated once beforehand, and aren't among this design's timed runs.", "check_against_measurements": {"summary": "No measurement of wetting was found for these crystals, so the values are unchecked. On insulating oxides and halides, the same method's changes were 0.73 J/m² off, against 0.84 for predicting none.", "properties": {}}, "warnings": ["This face's ending names its highest atoms, or an ionic crystal's highest cation, which needn't make up its whole outer plane.", "To fit the cell, the film is strained by over 7% in one direction, far more than a thick film would hold. The work to part is that strained film's, while the metal's surface energy, which sets the contact angle and caps the work of adhesion, is the unstrained one."], "work_of_adhesion_J_per_m2": 0.86, "work_to_part_J_per_m2": 1.89, "work_to_part_before_sides_relax_J_per_m2": 2.03, "work_to_part_by_PET_MAD_J_per_m2": 1.66, "given_back_as_sides_relax_J_per_m2": {"film": 0.11, "ceramic": 0.04}, "contact_angle_degrees": 0, "metal_surface_energy_J_per_m2": 0.43, "ceramic_surface_energy_mean_of_both_faces_J_per_m2": 3.13, "first_layer_above_highest_ceramic_atom_angstrom": 2.11, "first_layer_to_nearest_ceramic_atom": {"Sr–Mo": {"least_angstrom": 3.13, "mean_angstrom": 3.19, "film_atoms": 6, "film_atoms_near_the_least": 6, "near_means_within_angstrom": 0.35}, "Sr–Si": {"least_angstrom": 3.13, "mean_angstrom": 3.58, "film_atoms": 6, "film_atoms_near_the_least": 4, "near_means_within_angstrom": 0.35}}, "in_the_top_angstrom_of_a_cell_of_the_bare_face": "1 Mo and 1 Si", "area_angstrom2": 95.0, "film_principal_strains": [0.0714, -0.0722], "angle_as_laid_between_film_shortest_in_plane_bond_and_face_shortest_repeat_degrees": 11.3, "k_mesh": [4, 2, 1], "crystals": ["Mo₃Si is indexed in Pm-3n, with a = 4.874 Å, as DFT relaxed it. It started from the Crystallography Open Database's entry 1539541, which PET-MAD relaxed first."], "structure_relaxed_by_PET_MAD": {"cell_angstrom": [[4.874, 4.874, 0.0], [-9.748, 9.748, 0.0], [0.0, 0.0, 32.023]], "elements": ["Mo", "Mo", "Mo", "Mo", "Mo", "Mo", "Mo", "Mo", "Si", "Si", "Si", "Si", "Mo", "Mo", "Mo", "Mo", "Mo", "Mo", "Mo", "Mo", "Mo", "Mo", "Mo", "Mo", "Si", "Si", "Si", "Si", "Mo", "Mo", "Mo", "Mo", "Mo", "Mo", "Mo", "Mo", "Mo", "Mo", "Mo", "Mo", "Si", "Si", "Si", "Si", "Mo", "Mo", "Mo", "Mo", "Mo", "Mo", "Mo", "Mo", "Mo", "Mo", "Mo", "Mo", "Si", "Si", "Si", "Si", "Mo", "Mo", "Mo", "Mo", "Sr", "Sr", "Sr", "Sr", "Sr", "Sr", "Sr", "Sr", "Sr", "Sr", "Sr", "Sr", "Sr", "Sr", "Sr", "Sr", "Sr", "Sr", "Sr", "Sr", "Sr", "Sr", "Sr", "Sr"], "positions_angstrom": [[-3.638, 4.873, 5.65], [-3.638, 9.747, 5.65], [-8.512, 9.747, 5.65], [1.236, 4.873, 5.65], [-1.237, 4.875, 5.65], [-1.237, 9.749, 5.65], [-6.111, 9.749, 5.65], [3.637, 4.875, 5.65], [-2.438, 7.311, 5.5], [-2.438, 12.185, 5.5], [2.436, 2.437, 5.5], [2.436, 7.311, 5.5], [-4.874, 7.311, 6.526], [-4.874, 12.185, 6.526], [-0.0, 2.437, 6.526], [-0.0, 7.311, 6.526], [-2.437, 8.522, 7.917], [-7.311, 8.522, 7.917], [2.437, 3.648, 7.917], [-2.437, 3.648, 7.917], [-2.438, 6.1, 7.917], [-2.438, 10.974, 7.917], [-7.312, 10.974, 7.917], [2.437, 6.1, 7.917], [-0.0, 9.748, 7.918], [-4.874, 9.748, 7.918], [4.874, 4.874, 7.918], [-0.0, 4.874, 7.918], [-4.874, 7.311, 9.074], [-4.874, 12.185, 9.074], [-0.0, 2.437, 9.074], [-0.0, 7.311, 9.074], [-3.661, 4.874, 10.348], [-3.656, 9.753, 10.339], [-8.525, 9.744, 10.344], [1.22, 4.874, 10.367], [-1.225, 4.875, 10.345], [-1.219, 9.748, 10.341], [-6.09, 9.745, 10.346], [3.652, 4.873, 10.364], [-2.438, 7.306, 10.36], [-7.309, 7.323, 10.354], [2.442, 2.452, 10.36], [-2.441, 2.424, 10.359], [-4.872, 7.312, 11.561], [-4.867, 12.184, 11.568], [0.0, 2.436, 11.563], [-0.005, 7.31, 11.568], [-2.464, 8.543, 12.727], [-7.298, 8.546, 12.8], [2.45, 3.66, 12.83], [-2.433, 3.662, 12.696], [-2.448, 6.069, 12.801], [-2.41, 10.95, 12.712], [-7.318, 10.951, 12.703], [2.426, 6.078, 12.829], [-4.886, 4.847, 12.915], [-4.859, 9.781, 12.912], [-0.001, 0.018, 12.799], [0.001, 4.856, 12.801], [-4.869, 7.316, 13.884], [-4.753, 12.255, 13.874], [0.007, 2.434, 13.862], [-0.128, 7.234, 13.874], [5.412, 9.628, 15.964], [4.393, 4.98, 15.971], [2.232, 12.68, 16.13], [1.54, 8.881, 15.892], [-1.486, 15.404, 15.884], [-2.223, 11.573, 16.095], [2.846, 6.863, 19.514], [6.865, 7.614, 19.496], [-0.373, 10.103, 19.561], [3.701, 10.933, 19.611], [-3.722, 13.304, 19.597], [0.342, 14.143, 19.568], [4.968, 8.974, 23.021], [4.156, 4.913, 23.021], [1.719, 12.224, 23.021], [0.907, 8.162, 23.021], [-1.53, 15.473, 23.021], [-2.343, 11.411, 23.021], [6.593, 10.599, 26.523], [5.781, 6.537, 26.523], [3.344, 13.848, 26.523], [2.531, 9.787, 26.523], [0.094, 17.098, 26.523], [-0.718, 13.036, 26.523]]}, "structure_relaxed_by_DFT": {"cell_angstrom": [[4.874, 4.874, 0.0], [-9.748, 9.748, 0.0], [0.0, 0.0, 32.023]], "elements": ["Mo", "Mo", "Mo", "Mo", "Mo", "Mo", "Mo", "Mo", "Si", "Si", "Si", "Si", "Mo", "Mo", "Mo", "Mo", "Mo", "Mo", "Mo", "Mo", "Mo", "Mo", "Mo", "Mo", "Si", "Si", "Si", "Si", "Mo", "Mo", "Mo", "Mo", "Mo", "Mo", "Mo", "Mo", "Mo", "Mo", "Mo", "Mo", "Si", "Si", "Si", "Si", "Mo", "Mo", "Mo", "Mo", "Mo", "Mo", "Mo", "Mo", "Mo", "Mo", "Mo", "Mo", "Si", "Si", "Si", "Si", "Mo", "Mo", "Mo", "Mo", "Sr", "Sr", "Sr", "Sr", "Sr", "Sr", "Sr", "Sr", "Sr", "Sr", "Sr", "Sr", "Sr", "Sr", "Sr", "Sr", "Sr", "Sr", "Sr", "Sr", "Sr", "Sr", "Sr", "Sr"], "positions_angstrom": [[-3.638, 4.873, 5.65], [-3.638, 9.747, 5.65], [-8.512, 9.747, 5.65], [1.236, 4.873, 5.65], [-1.237, 4.875, 5.65], [-1.237, 9.749, 5.65], [-6.111, 9.749, 5.65], [3.637, 4.875, 5.65], [-2.438, 7.311, 5.5], [-2.438, 12.185, 5.5], [2.436, 2.437, 5.5], [2.436, 7.311, 5.5], [-4.874, 7.311, 6.526], [-4.874, 12.185, 6.526], [-0.0, 2.437, 6.526], [-0.0, 7.311, 6.526], [-2.437, 8.522, 7.917], [-7.311, 8.522, 7.917], [2.437, 3.648, 7.917], [-2.437, 3.648, 7.917], [-2.438, 6.1, 7.917], [-2.438, 10.974, 7.917], [-7.312, 10.974, 7.917], [2.437, 6.1, 7.917], [-0.0, 9.748, 7.918], [-4.874, 9.748, 7.918], [4.874, 4.874, 7.918], [-0.0, 4.874, 7.918], [-4.874, 7.311, 9.074], [-4.874, 12.185, 9.074], [0.0, 2.437, 9.074], [0.0, 7.311, 9.074], [-3.668, 4.883, 10.375], [-3.666, 9.747, 10.35], [-8.534, 9.741, 10.35], [1.212, 4.876, 10.378], [-1.215, 4.883, 10.349], [-1.208, 9.749, 10.352], [-6.082, 9.741, 10.376], [3.66, 4.874, 10.376], [-2.442, 7.302, 10.34], [-7.306, 7.322, 10.333], [2.44, 2.45, 10.34], [-2.441, 2.425, 10.339], [-4.875, 7.312, 11.555], [-4.87, 12.176, 11.54], [-0.002, 2.44, 11.532], [-0.004, 7.325, 11.543], [-2.451, 8.558, 12.7], [-7.314, 8.543, 12.813], [2.452, 3.663, 12.815], [-2.43, 3.663, 12.681], [-2.432, 6.082, 12.806], [-2.425, 10.945, 12.678], [-7.323, 10.966, 12.69], [2.422, 6.089, 12.82], [-4.88, 4.865, 12.993], [-4.868, 9.772, 12.974], [0.006, 0.026, 12.852], [-0.007, 4.852, 12.857], [-4.864, 7.328, 13.852], [-4.799, 12.253, 13.828], [-0.006, 2.436, 13.815], [-0.089, 7.254, 13.833], [5.473, 9.647, 15.932], [4.358, 4.95, 15.939], [2.272, 12.686, 16.122], [1.596, 8.958, 15.848], [-1.516, 15.305, 15.847], [-2.239, 11.528, 16.057], [2.838, 6.852, 19.47], [6.875, 7.616, 19.453], [-0.387, 10.075, 19.535], [3.683, 10.898, 19.602], [-3.71, 13.297, 19.573], [0.36, 14.129, 19.547], [4.97, 8.97, 23.017], [4.158, 4.909, 23.017], [1.72, 12.22, 23.017], [0.908, 8.158, 23.017], [-1.529, 15.469, 23.017], [-2.341, 11.407, 23.017], [6.594, 10.595, 26.519], [5.782, 6.533, 26.519], [3.345, 13.844, 26.519], [2.533, 9.783, 26.519], [0.096, 17.094, 26.519], [-0.717, 13.032, 26.519]]}, "work_of_adhesion_is_capped": "The calculated work to part is larger than the metal's own work of cohesion, so the work of adhesion is the latter. The work to part is the interface's, and a margin of under about 0.1 J/m² doesn't settle which would break first.", "run_times": ["search of a film's placings with PET-MAD (88 atoms): 116 s on 16 vCPUs (AMD EPYC).", "r²SCAN+rVV10 relaxation of a slab, 5 runs (24 to 88 atoms): 79 to 479 s each on 16 vCPUs (Intel Xeon)."]}